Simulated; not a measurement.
{"formula": "ZnZr(SO4)3", "space_group": "R3c", "property": "surface energy and band edges", "of": {"face": "(0 1 -1 2)", "terminations": ["O, with SO2 at 1.19 Å beneath it as cut", "O, with SO2 at 1.25 Å beneath it as cut"]}, "method": {"name": "r²SCAN on a slab", "program": "dft"}, "notes": ["The cut breaks 2.5 Zn–O (2.05 Å) and 2.5 Zr–O (2.06 Å) bonds per nm², for the two new faces together.", "The slab's two sides differ, so its energy and stress are their means, and any pair of numbers is in the order of the terminations.", "The slab is bare and stoichiometric. A learned potential (PET-OMat) chose its cut.", "The remaining notes are on the crystal's structure and ground state.", "The gap in r²SCAN is typically 20 to 30% too narrow, by our tests."], "caution": "Some of these results are doubtful; see the notes after them.", "values": {"mean_surface_energy_J_per_m2": null, "ionisation_energy_eV": null, "electron_affinity_eV": null}, "structure": {"cell": {"a": 8.74, "c": 22.583}, "sites": [["Zn", "6a", 0, 0, 0.0005], ["Zr", "6a", 0, 0, 0.2105], ["S", "18b", 0.0121, 0.2945, 0.1021], ["O", "18b", 0.0285, 0.2083, 0.7615], ["O", "18b", 0.0384, 0.2132, 0.0501], ["O", "18b", 0.1534, 0.4644, 0.8222], ["O", "18b", 0.1598, 0.4693, 0.112]], "relaxed_in": "r²SCAN", "starting_structure": "a calculated one from the Materials Project", "slab": {"atoms": 102, "thickness_A": 18.9, "surface_cell": {"a": 8.74, "b": 9.06, "gamma": 90.0}}}, "ground_state": {"method": "r²SCAN", "program": "dft", "energy_above_hull_meV_per_atom": 0, "magnetic_order": "none"}, "notes_on_the_results": {"notes": ["As cut, the slab has an electric field inside, from a polar cut or from charge that passes between its sides, and it wasn't relaxed. Another termination of this face needn't have one. Such a field tilts a slab's levels, and makes its energy depend on its thickness. So its figures are unreliable, and none is given as a value."], "on_the_method": {"known_error": "None applies, since it gives no value."}}, "run_times": {"this_property": ["The learned potential PET-OMat, first guess at the structure, which DFT may not use (34 atoms): 9 s on 4 vCPUs (Intel Xeon).", "The learned potential PET-OMat, screening and relaxations of candidate slabs, 7 runs: from 11 s (at most 128 atoms) to 13 min (at most 128 atoms, 8 faces) on 16 vCPUs, summing to 45 min.", "r²SCAN single point, 15 runs: from 23 s (102 atoms, 2 k-points, cell with vacuum) to 35 min (204 atoms, 20 k-points, cell with vacuum) on 16 vCPUs (Intel Xeon), summing to 81 min.", "r²SCAN single point, 5 runs (34 atoms, 36 k-points): 47 to 89 s each on 4 vCPUs (Intel Xeon), summing to 5.5 min.", "r²SCAN relaxation in a fixed cell, 2 runs (4 k-points, cell with vacuum): 4.0 min (102 atoms, 12 steps) and 14 min (170 atoms, 17 steps) on 16 vCPUs (Intel Xeon).", "r²SCAN single point with band energies (170 atoms, 6 k-points, bands at 14 k-points, cell with vacuum): 4.8 min on 16 vCPUs (Intel Xeon).", "r²SCAN single point with band energies (34 atoms, 16 k-points, bands at 1 k-point): 19 s on 4 vCPUs (Intel Xeon).", "HSE06 single point, 2 runs: 37 s (34 atoms, 16 k-points) and 3.4 min (102 atoms, 2 k-points, cell with vacuum) on 16 vCPUs (Intel Xeon).", "Together these used 41 vCPU-hours.", "These runs were for 5 cuts of its faces together."]}}